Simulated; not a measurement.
{"formula": "La3CBi", "space_group": "Cmmm", "property": "Bader charges", "method": {"name": "r²SCAN+rVV10, with Bader's analysis of the density", "program": "our DFT code", "known_error": "In our tests on over 100 crystals, our DFT code's and VASP's mean charges of an element differed by 0.01 e in the median, and by about 0.3 e at most, in perchlorates, where our DFT code's match a calculation with all the electrons."}, "notes": ["Sites are numbered by element in the order of the structure's list, and are given only where an element's atoms differ by 0.05 e or more.", "A Bader charge is not an oxidation state: in a salt it's usually smaller, and in an alloy it also counts how the atoms share the space.", "Our own script averages the atoms' charges, and gives any maximum of the density on a bond between two like atoms of a non-metal or metalloid to those atoms.", "Electrons between the atoms, as in an electride, count as an atom's unless the density has a maximum there.", "The values leave out spin–orbit coupling.", "The remaining notes are on the crystal's structure and ground state.", "r²SCAN+rVV10 can give a metal moments that are too large, or that the real one lacks, and can choose the wrong order."], "caution": "The crystal's structure or ground state is in some doubt; see the notes after the results.", "values": {"mean_charges_e": {"La": 1.22, "C": -1.99, "Bi": -1.68}, "charges_of_unlike_sites_e": {"La1": 1.23, "La2": 1.31, "La3": 1.14}, "mean_basin_volumes_Å3": {"La": 25.8, "C": 17.9, "Bi": 46.2}}, "structure": {"cell": {"a": 7.101, "b": 15.428, "c": 5.161}, "sites": [["La", "4e", 0.25, 0.25, 0], ["La", "4g", 0.2502, 0, 0], ["La", "4j", 0, 0.1344, 0.5], ["C", "4i", 0, 0.1168, 0], ["Bi", "4j", 0, 0.3627, 0.5]], "relaxed_in": "r²SCAN+rVV10", "starting_structure": "a calculated one from the Alexandria database"}, "ground_state": {"method": "r²SCAN+rVV10", "program": "our DFT code", "energy_above_hull_meV_per_atom": 17, "magnetic_order": "ferromagnetic", "kind_of_order_is_decided_in_this_method": false}, "notes_on_the_results": {"notes": ["The remaining notes are on the crystal's structure and ground state.", "The crystal lies 17 meV per atom above another structure of this formula, one built by analogy with a form of La₃HgC, in space group Pnma.", "The magnetic order is undecided, since no order with opposed spins was tried."]}, "run_times": {"this_property": ["Our DFT code, r²SCAN+rVV10 single point with Bader charges (10 atoms, 320 k-points, spin-polarised): 60 s on 16 vCPUs (Intel Xeon)."]}}